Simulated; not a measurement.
{"formula": "YAgSi", "space_group": "P-62m", "property": "plasma frequency and Fermi velocity", "method": {"name": "r²SCAN", "program": "The DFT code and BoltzTraP2 26.3.1", "known_error": "In our tests on 28 metals, its plasma frequencies missed the measured ones by 13% in the median and were mostly too high, most of all in the magnets Fe and FeSn, at 1.7 and 2.6 times the measured."}, "notes": ["BoltzTraP2 interpolated the bands from 640 irreducible k-points. The sums over the Fermi surface are at 300 K, without spin–orbit coupling. The plasma frequency is Drude's, unscreened. All electrons are taken to have one mean free path λ, which isn't calculated. Correlations that make electrons heavier are left out."], "caution": "Some of these results are doubtful; see the notes after them.", "values": {"plasma_frequency_eV": 1.31, "rms_fermi_velocity_1e5_m_per_s": 3.16, "resistivity_times_mean_free_path_1e-16_ohm_m2": 99.5, "lowest_plasma_frequency_eV": 0.99, "highest_plasma_frequency_eV": 1.79, "resistivity_times_mean_free_path_along_best_axis_1e-16_ohm_m2": 61.5, "resistivity_times_mean_free_path_along_worst_axis_1e-16_ohm_m2": 144}, "structure": {"cell": {"a": 7.042, "c": 4.19}, "sites": [["Y", "3f", 0.4173, 0, 0], ["Ag", "3g", 0.7504, 0, 0.5], ["Si", "1a", 0, 0, 0], ["Si", "2d", "1/3", "2/3", 0.5]], "relaxed_in": "r²SCAN", "starting_structure": "a calculated one from the Materials Project"}, "ground_state": {"method": "r²SCAN", "program": "dft", "energy_above_hull_meV_per_atom": 0, "magnetic_order": "none"}, "notes_on_the_results": {"notes": ["The plasma frequency is 0.99 eV in the ab plane and 1.79 along c, with a root mean square of 1.31.", "The resistivity times λ is 144 × 10⁻¹⁶ Ω m² in the ab plane and 61.5 along c, with a harmonic mean of 99.5.", "In this method it has few carriers, whose number rests on a slight overlap of the bands, so these figures are only rough."]}, "run_times": {"this_property": ["r²SCAN single point with band energies (9 atoms, 360 k-points, bands at 48 k-points): 14 s on 4 vCPUs (AMD EPYC).", "r²SCAN single point with band energies, 6 runs (9 atoms, 360 k-points): from 12 s to 40 s (both of those: bands at 320 k-points) on 16 vCPUs, summing to 2.1 min.", "BoltzTraP2, band interpolation and Boltzmann transport, 4 runs (9 atoms, 5 bands): from 2 s (48 irreducible k-points) to 5 s (640 irreducible k-points) on 4 vCPUs (Intel Xeon), summing to 12 s.", "Together these used 35 vCPU-minutes."]}}